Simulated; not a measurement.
{"formula": "BaYCl5", "space_group": "C2/c", "property": "refractive index and optical absorption", "method": {"name": "r²SCAN+rVV10 by independent particles, moved to HSE06's gap, without excitons, local fields, phonons or spin–orbit coupling", "program": "dft", "known_error": "In our tests on 54 crystals with direct gaps over 1.2 eV, it missed the refractive index measured below the gap by 3% on average, while Abbe numbers were about a quarter too high, and absorption near the edge was often only half the measured."}, "notes": ["The onsets rest on HSE06's gap, which is too narrow in such halides, and leave out excitons, which lower a real edge and so take back part of that error. In our tests on five, that gap lay from 1.5 eV under the measured edge of absorption to 0.3 above it.", "Coordinates of k are in the reciprocal axes of the conventional cell.", "The remaining notes are on the crystal's structure and ground state.", "The gap of a halide in r²SCAN+rVV10 is typically 25 to 35% too narrow, by our tests."], "caution": "The crystal's structure or ground state is in some doubt; see the notes after the results.", "structure": {"cell": {"a": 11.099, "b": 7.59, "c": 10.611, "beta": 111.57}, "sites": [["Ba", "4e", 0, 0.4842, 0.25], ["Y", "4a", 0, 0, 0], ["Cl", "4e", 0, 0.0609, 0.25], ["Cl", "8f", 0.1045, 0.3144, 1.022], ["Cl", "8f", 0.2169, 0.1559, 0.6313]], "relaxed_in": "r²SCAN+rVV10", "starting_structure": "a calculated one from the Materials Project"}, "values": {"refractive_index_at_long_wavelengths": 1.75, "electronic_permittivity": 3.06, "refractive_index_at_589_nm": 1.78, "refractive_index_at_589_nm_by_polarisation": {"at 34° from c": 1.75, "along b": 1.78, "at 55° from a": 1.8}, "birefringence_at_long_wavelengths": 0.046, "birefringence_at_589_nm": 0.05, "abbe_number": 39, "onset_of_direct_absorption_at_1_per_μm_eV": 5.76, "onset_above_band_gap_eV": 0.19, "onset_of_direct_absorption_at_10_per_μm_eV": 5.84, "direct_absorption_at_589_nm_per_μm": 0, "efficiency_of_an_ideal_solar_cell_0.5_μm_thick_by_direct_absorption_percent": 0.0}, "ground_state": {"method": "r²SCAN+rVV10", "program": "dft", "energy_above_hull_meV_per_atom": 97, "magnetic_order": "none"}, "notes_on_the_results": {"notes": ["Every transition is moved up by 0.91 eV, which makes the least direct gap 5.60 eV, as in HSE06. The band gap in HSE06 is 5.57 eV, and without phonons nothing is absorbed between the two.", "The transition across r²SCAN+rVV10's least direct gap, at the zone-boundary point k = (0.5, 0.5, 0), is weak: its Kane energy 2|p|²/m is 0.02 eV, as a mean over polarisations. The first transition at that point whose mean Kane energy is 1 eV or more lies 1.21 eV higher.", "The polarisations' onsets lie close together: their spread, from where one reaches 1 per μm to where all do, is 0.08 eV.", "Up to 13 eV, the mean ε₂, smoothed by 0.1 eV, has peaks of 3.5 at 7.1 eV and 4.5 at 9.6 eV.", "The remaining notes are on the crystal's structure and ground state.", "The crystal's relaxation moved far from the starting structure.", "The crystal lies 97 meV per atom above another structure of this formula, one from the Materials Project in space group C2/c too but with its atoms arranged differently."]}, "run_times": {"this_property": ["HSE06 single point with band energies (14 atoms, 16 k-points, bands at 5 k-points): 18 s on 16 vCPUs (Intel Xeon).", "r²SCAN+rVV10 single point with independent-particle optics (14 atoms, 48 k-points, 24-point k-mesh for the optics, 150 bands, k·p interpolation between the k-points): 78 s on 4 vCPUs (Intel Xeon).", "r²SCAN+rVV10 single point with independent-particle optics (14 atoms, 48 k-points, 1 k-point for the optics, 61 empty bands): 44 s on 4 vCPUs (Intel Xeon).", "Together these used 13 vCPU-minutes."]}}